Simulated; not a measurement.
{"series": "The Au–K system: Hall coefficients", "what_changes": "the structure, and the share of K where the formulas differ", "about": "These values are gathered from the members' own records, and the series may have further members that aren't given here. A pair of members is compared in the methods that have both. The methods disagree on it if two put it in opposite orders, each by more than any stated margin, and it's otherwise too close to tell if one is within that margin. Signs are counted likewise. A percentage is null where the mean size is within the margin. Agreement between methods doesn't show that they're right.", "quantities": [{"quantity": "the mean weak-field Hall coefficient at 295 K, for equal mean free paths, in 1e-10 m³/C", "methods_and_checks": ["Plane-wave PAW DFT, on perfect crystals at zero pressure, some of which may really be disordered, or stable only at another pressure or temperature. The main method is r²SCAN. Every method takes the main one's 0 K lattice. The transport is semiclassical, and the scattering isn't calculated: all states are assumed to have equal paths. The mean is a third of the Hall tensor's trace, and is negative for electrons. Our Hall coefficients missed their lab check, which was fixed beforehand for equal paths. In 15 nonmagnetic compounds at room temperature, two of them silicides and none an aluminide, the main method's differed from the measured ones by a median 59%, with one sign wrong, and 5 of 14 elements' signs were wrong too. For equal times the compounds' differed by 57%, with no sign wrong. With the phonons' own scattering they differed by 39%, with no sign wrong, in the 14 that gave a value. Most of the measurements are of films or were read off figures, and three doubtful ones were left out. Other studies of three of our worst misses, which we looked for only afterwards, differ from those used by up to tenfold and lie nearer to ours, so these figures may overstate our errors up to twofold."], "members": [{"member": "KAu5 (P6/mmm)", "r²SCAN": -2.96, "PBEsol": -2.73, "LAK": -2.72, "HSE06": -2.98, "r²SCAN with spin–orbit coupling": -2.32}, {"member": "KAu2 (P6_3/mmc)", "note": "In HSE06 the program warned of a possible lower state, with a gap or unpaired spins, though true metals can get that warning too. None was searched for.", "r²SCAN": -2.18, "PBEsol": -2.13, "LAK": -2.21, "HSE06": -2.19, "r²SCAN with spin–orbit coupling": -2.11}, {"member": "K2Au3 (Immm)", "note": "For a field along at least one axis, the Hall coefficient's sign depends on the scattering. In r²SCAN its ρλ differs 2.9-fold between directions, so a polycrystal's Hall coefficient can lie far from this mean.", "r²SCAN": -3.71, "PBEsol": -3.49, "LAK": -3.79, "HSE06": -3.56, "r²SCAN with spin–orbit coupling": -3.39}], "agreement": {"margin": 0.05, "all methods": {"on_each_member's_sign": {"agree": 3, "disagree": 0}, "on_each_pair's_order": {"agree": 3, "disagree": 0}}, "PBEsol against r²SCAN": {"on_each_member's_sign": {"agree": 3, "disagree": 0}, "on_each_pair's_order": {"agree": 3, "disagree": 0}, "mean_difference": 0.167, "mean_absolute_difference_as_percent_of_the_mean_size": 5.6, "mean_absolute_difference_in_changes_between_members_as_percent_of_their_mean_size": 11.8}, "LAK against r²SCAN": {"on_each_member's_sign": {"agree": 3, "disagree": 0}, "on_each_pair's_order": {"agree": 3, "disagree": 0}, "mean_difference": 0.0433, "mean_absolute_difference_as_percent_of_the_mean_size": 4.0, "mean_absolute_difference_in_changes_between_members_as_percent_of_their_mean_size": 20.9}, "HSE06 against r²SCAN": {"on_each_member's_sign": {"agree": 3, "disagree": 0}, "on_each_pair's_order": {"agree": 3, "disagree": 0}, "mean_difference": 0.04, "mean_absolute_difference_as_percent_of_the_mean_size": 2.0, "mean_absolute_difference_in_changes_between_members_as_percent_of_their_mean_size": 11.1}, "r²SCAN with spin–orbit coupling against r²SCAN": {"on_each_member's_sign": {"agree": 3, "disagree": 0}, "on_each_pair's_order": {"agree": 3, "disagree": 0}, "mean_difference": 0.343, "mean_absolute_difference_as_percent_of_the_mean_size": 11.6, "mean_absolute_difference_in_changes_between_members_as_percent_of_their_mean_size": 37.3}}}, {"quantity": "the mean weak-field Hall coefficient at 295 K, for equal relaxation times, in 1e-10 m³/C", "methods_and_checks": ["Plane-wave PAW DFT, on perfect crystals at zero pressure, some of which may really be disordered, or stable only at another pressure or temperature. The main method is r²SCAN. Every method takes the main one's 0 K lattice. The transport is semiclassical, and the scattering isn't calculated: all states are assumed to have equal times. The mean is a third of the Hall tensor's trace, and is negative for electrons. Our Hall coefficients missed their lab check, which was fixed beforehand for equal paths. In 15 nonmagnetic compounds at room temperature, two of them silicides and none an aluminide, the main method's differed from the measured ones by a median 59%, with one sign wrong, and 5 of 14 elements' signs were wrong too. For equal times the compounds' differed by 57%, with no sign wrong. With the phonons' own scattering they differed by 39%, with no sign wrong, in the 14 that gave a value. Most of the measurements are of films or were read off figures, and three doubtful ones were left out. Other studies of three of our worst misses, which we looked for only afterwards, differ from those used by up to tenfold and lie nearer to ours, so these figures may overstate our errors up to twofold."], "members": [{"member": "KAu5 (P6/mmm)", "r²SCAN": -1.54, "PBEsol": -1.21, "LAK": -1.68, "HSE06": -1.63, "r²SCAN with spin–orbit coupling": -0.774}, {"member": "KAu2 (P6_3/mmc)", "note": "In HSE06 the program warned of a possible lower state, with a gap or unpaired spins, though true metals can get that warning too. None was searched for.", "r²SCAN": -1.72, "PBEsol": -1.78, "LAK": -1.59, "HSE06": -2.11, "r²SCAN with spin–orbit coupling": -1.6}, {"member": "K2Au3 (Immm)", "note": "For a field along at least one axis, the Hall coefficient's sign depends on the scattering. In r²SCAN its ρλ differs 2.9-fold between directions, so a polycrystal's Hall coefficient can lie far from this mean.", "r²SCAN": -2.72, "PBEsol": -2.7, "LAK": -2.76, "HSE06": -2.48, "r²SCAN with spin–orbit coupling": -2.39}], "agreement": {"margin": 0.05, "all methods": {"on_each_member's_sign": {"agree": 3, "disagree": 0}, "on_each_pair's_order": {"agree": 2, "disagree": 1}}, "PBEsol against r²SCAN": {"on_each_member's_sign": {"agree": 3, "disagree": 0}, "on_each_pair's_order": {"agree": 3, "disagree": 0}, "mean_difference": 0.0967, "mean_absolute_difference_as_percent_of_the_mean_size": 6.9, "mean_absolute_difference_in_changes_between_members_as_percent_of_their_mean_size": 33.1}, "LAK against r²SCAN": {"on_each_member's_sign": {"agree": 3, "disagree": 0}, "on_each_pair's_order": {"agree": 2, "disagree": 1}, "mean_difference": -0.0167, "mean_absolute_difference_as_percent_of_the_mean_size": 5.2, "mean_absolute_difference_in_changes_between_members_as_percent_of_their_mean_size": 22.9}, "HSE06 against r²SCAN": {"on_each_member's_sign": {"agree": 3, "disagree": 0}, "on_each_pair's_order": {"agree": 3, "disagree": 0}, "mean_difference": -0.08, "mean_absolute_difference_as_percent_of_the_mean_size": 12.0, "mean_absolute_difference_in_changes_between_members_as_percent_of_their_mean_size": 53.4}, "r²SCAN with spin–orbit coupling against r²SCAN": {"on_each_member's_sign": {"agree": 3, "disagree": 0}, "on_each_pair's_order": {"agree": 3, "disagree": 0}, "mean_difference": 0.405, "mean_absolute_difference_as_percent_of_the_mean_size": 20.3, "mean_absolute_difference_in_changes_between_members_as_percent_of_their_mean_size": 54.7}}}, {"quantity": "the transverse magnetoresistance at 295 K, in 10 T and for a path of 10 nm, in %", "methods_and_checks": ["Plane-wave PAW DFT, on perfect crystals at zero pressure, some of which may really be disordered, or stable only at another pressure or temperature. The main method is r²SCAN. Every method takes the main one's 0 K lattice. The transport is semiclassical, and the scattering isn't calculated: all states are assumed to have equal paths. It's a mean over three axes at right angles, and has no lab check."], "members": [{"member": "KAu5 (P6/mmm)", "r²SCAN": 2.2, "PBEsol": 2.2, "LAK": 2.3, "HSE06": 2.2, "r²SCAN with spin–orbit coupling": 1.9}, {"member": "KAu2 (P6_3/mmc)", "note": "In HSE06 the program warned of a possible lower state, with a gap or unpaired spins, though true metals can get that warning too. None was searched for.", "r²SCAN": 0.8, "PBEsol": 0.81, "LAK": 0.77, "HSE06": 0.82, "r²SCAN with spin–orbit coupling": 0.83}, {"member": "K2Au3 (Immm)", "r²SCAN": 1.1, "PBEsol": 1.1, "LAK": 1.0, "HSE06": 1.0, "r²SCAN with spin–orbit coupling": 0.97}], "agreement": {"margin": 0.01, "all methods": {"on_each_member's_sign": {"agree": 3, "disagree": 0}, "on_each_pair's_order": {"agree": 3, "disagree": 0}}, "PBEsol against r²SCAN": {"on_each_member's_sign": {"agree": 3, "disagree": 0}, "on_each_pair's_order": {"agree": 3, "disagree": 0}, "mean_difference": 0.00333, "mean_absolute_difference_as_percent_of_the_mean_size": 0.2, "mean_absolute_difference_in_changes_between_members_as_percent_of_their_mean_size": 0.7}, "LAK against r²SCAN": {"on_each_member's_sign": {"agree": 3, "disagree": 0}, "on_each_pair's_order": {"agree": 3, "disagree": 0}, "mean_difference": -0.01, "mean_absolute_difference_as_percent_of_the_mean_size": 5.6, "mean_absolute_difference_in_changes_between_members_as_percent_of_their_mean_size": 14.3}, "HSE06 against r²SCAN": {"on_each_member's_sign": {"agree": 3, "disagree": 0}, "on_each_pair's_order": {"agree": 3, "disagree": 0}, "mean_difference": -0.0267, "mean_absolute_difference_as_percent_of_the_mean_size": 2.9, "mean_absolute_difference_in_changes_between_members_as_percent_of_their_mean_size": 8.6}, "r²SCAN with spin–orbit coupling against r²SCAN": {"on_each_member's_sign": {"agree": 3, "disagree": 0}, "on_each_pair's_order": {"agree": 3, "disagree": 0}, "mean_difference": -0.133, "mean_absolute_difference_as_percent_of_the_mean_size": 11.2, "mean_absolute_difference_in_changes_between_members_as_percent_of_their_mean_size": 23.6}}}]}